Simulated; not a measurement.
{"formula": "La3TiAs5", "space_group": "P6_3/mcm", "property": "orbital make-up of the electronic states", "method": {"name": "r²SCAN, with Löwdin's projections of the states", "program": "our DFT code", "known_error": "In our tests on 61 crystals, our DFT code and VASP agreed within 0.05 eV on a centre and 1 point on a share nine times in ten, but another choice of orbitals often changes a share by 10 to 60% of itself, and typically moves a centre by 0.1 eV, or by 0.3 for an early metal's d and 0.7 for a metal's p."}, "notes": ["Our DFT code projects the states on free atoms' orbitals, made orthogonal by Löwdin's method, and our own script averages over energy, so counts and shares are approximate.", "A shell's centre is the mean energy of the middle 80% of its filled states, over all its element's atoms, and its marks are the means around their 10% and 90% points. Its count includes its share of the bonds, so a formally empty shell has one too.", "Energies are from the Fermi level, and states are counted down to −12 eV, or −17 for La 5d, Ti 3d, As 4s and As 4p. A shell may have gaps between its marks, so its centre is a mean and needn't be a level. Weight in a distant band can pull a mark far out, and the centre too.", "Densities of states are of both spins, and are converged to about 5%, except beside narrow peaks and in dips. Those at the Fermi level are averaged over about 0.1 eV, so beside a steep edge they take in its tail.", "The rest of the states lies in shells that aren't named, such as most elements' outer s, or in no orbital, as between the atoms. Most metals' empty p shells aren't projected on, so their neighbours' counts and shares take in part of that weight.", "The d shell of La is wide enough to take in part of the neighbours' states, so its weight in the filled states and at the Fermi level can be too high.", "The f shell of La is empty in the free atom, so its count is mixed in from other states, and its weight in the filled states and at the Fermi level depends much on the projection."], "values": {"filled_shells": {"La 5d": {"electrons_per_atom": 2.0, "centre_eV": null, "lower_mark_eV": null, "upper_mark_eV": -1.1}, "La 4f": {"electrons_per_atom": 0.2, "centre_eV": -1.58, "lower_mark_eV": -4.8, "upper_mark_eV": -0.4}, "Ti 3d": {"electrons_per_atom": 2.8, "centre_eV": -2.3, "lower_mark_eV": null, "upper_mark_eV": -0.7}, "As 4s": {"electrons_per_atom": 1.6, "centre_eV": -10.43, "lower_mark_eV": -11.1, "upper_mark_eV": -8.3}, "As 4p": {"electrons_per_atom": 3.6, "centre_eV": -2.45, "lower_mark_eV": -4.1, "upper_mark_eV": -0.9}}, "states_at_the_fermi_level_per_eV_per_atom": 0.23, "mean_states_per_eV_per_atom_in_ranges_from_the_fermi_level": {"−1.5 to 0 eV": 0.52, "−0.3 to 0 eV": 0.26, "0 to 0.3 eV": 0.36, "0 to 1.5 eV": 0.49}, "shares_at_the_fermi_level_percent": {"As 4p": 62, "La 5d": 13, "Ti 3d": 12, "La 4f": 8, "As 4s": 1, "the rest": 3}, "states_at_the_fermi_level_per_eV_per_atom_of_its_element": {"La 5d": 0.088, "La 4f": 0.051, "Ti 3d": 0.25, "As 4s": 0.005, "As 4p": 0.25}}, "structure": {"cell": {"a": 9.021, "c": 5.969}, "sites": [["La", "6g", 0.3802, 0, 0.25], ["Ti", "2b", 0, 0, 0], ["As", "4d", "1/3", "2/3", 0], ["As", "6g", 0.7593, 0, 0.25]], "relaxed_in": "r²SCAN", "starting_structure": "a calculated one from the Open Quantum Materials Database"}, "ground_state": {"method": "r²SCAN", "program": "our DFT code", "energy_above_hull_meV_per_atom": 23, "magnetic_order": "none"}, "notes_on_the_results": {"notes": ["Part of La 5d lies far down, among the s bands, which pull its lower mark down to −10.1 eV, and can pull its centre too, which comes out at −3.25 eV, so neither is given as a value.", "Part of Ti 3d lies far down, among the s bands, which pull its lower mark down to −5.7 eV, so that isn't given as a value.", "Within 1.5 eV of the Fermi level the density of states, per eV and atom and averaged over about 0.1 eV, is highest (1.21) at +0.90 eV. It stays above half of that from +0.78 to +1.28 eV. Within 1.5 eV of the Fermi level it is lowest (0.089) at +0.55 eV."]}, "run_times": {"this_property": ["Our DFT code, r²SCAN single point with density of states (18 atoms, 150 k-points, 891-point k-mesh for the density of states): 34 s on 16 vCPUs (AMD EPYC)."]}}